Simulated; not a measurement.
{"step": "HCl* → Cl* + H*", "face": "Rh(100)", "about": "Part of a network of reactions for the thermal atomic layer deposition of Rh on itself. The slab was cut from the crystal at rev-vdW-DF2's lattice (a = 3.811 Å), and is 7.6 Å thick, with its lowest 60% of atoms held. In rev-vdW-DF2 its surface energy is 14% above that of the lowest face that was tried, (111). In rev-vdW-DF2's tests of this slab with Cl, CO and an adatom, a finer k-mesh than the energies' moved an energy of adsorption by up to 0.01 eV (0.6%), a wider cell (where the site was the same) by 0.007 eV (0.4%), and more held layers by 0.02 eV (1.1%), where the percentages are of those energies' mean size.", "method": "Plane-wave PAW DFT in our DFT code. rev-vdW-DF2 made the structures and vibrations, from starts that learned potentials proposed, and r²SCAN+rVV10, optB88-vdW and RPBE are single points on those structures. optB88-vdW is close kin to rev-vdW-DF2, so their agreement shows little, and RPBE has no dispersion, so it binds large fragments too weakly. A star marks what is adsorbed. Each fragment is alone in its cell on a clean face, where a film that grows is crowded and rough. Energies are electronic, with no zero-point energy unless they say so. The slab is Rh80, with its lowest 48 atoms held, in a cell of 1.16 nm² by 25 Å, with a dipole correction. Its k-mesh is 2×2 shifted for structures and 3×3 for energies, which are extrapolated from a Gaussian smearing of 0.2 eV. Each energy had a search for lower electronic states. rev-vdW-DF2's also tested for a magnet, and the other methods have spin only where it found one. Wavenumbers are with the slab held still, so by the reduced mass the stretch of a bond to one of its atoms is too low, by up to about half where that atom is much the lighter. Reactants and products are each at their lowest found, and apart, from runs that aren't among those timed here. Free molecules and solids were relaxed in rev-vdW-DF2 too, in cells and meshes of their own, and each method has one cutoff for them and the slab. Atoms count as bonded within 1.22 times the sum of their covalent radii plus 0.1 Å, and hollows of different stacking aren't told apart.", "search": "The learned potential PET-MAD began 36 scans and 80 guesses with the bonds half made, and refined the lowest, which it also tried at 24 other places. Another learned potential climbed from 32 copies of the lowest tops. DFT tried 2 of the lowest paths, and a lower one may exist. Moves between sites and conformers are taken to be faster than the step. One calculator jumped between all these structures, which is the likely cause of any warning on its trajectory's energy.", "known_errors": ["Against 15 barriers of small molecules on Ru, Rh, Ir and NiAl, derived from measurements (three are those of functionals that match molecular beams, one of them RPBE), the mean absolute error was 0.41 eV (46% of the mean size) in rev-vdW-DF2, 0.50 (55%) in r²SCAN+rVV10, 0.35 (39%) in optB88-vdW and 0.16 (18%) in RPBE. On average rev-vdW-DF2 put the 7 from the gas 0.56 eV (77%) too low, the 5 splittings on the surface 0.29 eV (31%) too low and the 3 recombinations 0.28 eV (22%) too high. In rev-vdW-DF2, 29 differences between them of over 0.2 eV (0.87 on average) were 58% off, and 86% had the right sign. So rev-vdW-DF2 missed our pass mark (0.2 eV and 25%, with differences under 50% off and 85% right in sign). RPBE met it. Trends between faces are barely tested. No measured case had a halogen, a precursor or a large ligand, or was on Mo or a silicide.", "A random 162 steps were searched again on PET-MAD alone, about three times as hard and from another seed. In rev-vdW-DF2 its top was over 0.1 eV lower (about 14% of a typical barrier) in 24, and that much higher in 11. Only 10 of the lower ones were converged saddles that lead to the products, and those were at most 0.5 eV lower.", "As a test of the program alone, VASP made r²SCAN+rVV10 single points on the same structures for 1099 steps of smaller fragments without spin. Its barriers differed from our DFT code's by a mean 0.004 eV (0.6% of their mean size), and by at most 0.03."], "outcome": "On the lowest proposed path DFT found no saddle, and its start relaxed straight to the products. The top is no stationary point: DFT relaxed it with its reacting coordinates held where PET-MAD's path was highest, and with springs on any other bond within the adsorbate that was about to part.", "top_above_the_free_molecule_eV": {"rev-vdW-DF2": -0.28, "r²SCAN+rVV10": -0.37, "optB88-vdW": -0.31, "RPBE": 0.03, "range": "0.40 eV, 162% of their mean size (0.09 eV without RPBE)", "signs": "too near zero to tell"}, "rates": {"about": "By transition-state theory, at kT/h over the highest in free energy of the top and the two sides, with no tunnelling, diffusion or count of equivalent paths. Where two fragments meet, a constant is per site, and is to be multiplied by both coverages. The adsorbate's atoms vibrate harmonically on a rigid slab, with imaginary modes and those under 50 cm⁻¹ raised to that, which understates the entropy of what is loosely bound.", "°C": [200, 300, 400], "backward": {"rev-vdW-DF2_zero_point_change_to_the_top_eV": -0.03, "rev-vdW-DF2_prefactor_over_the_top_at_300_°C_per_s": "2.5e+14", "log10_rate_constant_per_s": {"rev-vdW-DF2": [-4.6, -1.2, 1.2], "r²SCAN+rVV10": [-7.6, -3.7, -0.9], "optB88-vdW": [-3.7, -0.5, 1.8], "RPBE": [0.0, 2.6, 4.5], "range": [7.6, 6.3, 5.4], "range_without_RPBE": [3.9, 3.2, 2.7]}}}, "in_rev-vdW-DF2": {"apart": {"Cl*": "Cl to 4 Rh", "H*": "H to 2 Rh"}, "along_the_path": {"top": {"eV_against_the_top_on_the_structures_mesh": 0.0, "parting_Cl1–H2_Å": 1.34, "bonded": "no bond to the slab"}, "after": {"eV_against_the_top_on_the_structures_mesh": -1.82, "parting_Cl1–H2_Å": 4.12, "bonded": "Cl to 4 Rh; H to 2 Rh"}}, "at_the_top": {"bonds_to_the_slab_Å": "none, and the nearest contact is 2.44 Å", "own_bonds_Å": {"Cl1–H2": 1.34}, "bader_charge_e": -0.09, "bader_charges_e": {"Cl1": -0.33, "H2": 0.24}, "work_function_eV": {"clean": 5.37, "with_it": 5.58}, "largest_move_of_a_slab_atom_Å": 0.02, "wavenumbers_cm-1": "160i 64i 14 27 149 2178", "structure_Å": "Cl1 0.00 0.00 3.07; H2 -0.36 0.39 1.84"}}, "notes": ["HCl* has no energy, as it relaxed to Cl* + H*.", "No barrier was sought between the gas and its adsorbed state."], "run_times": ["a search for a fragment's poses with the learned potential PET-MAD (82 atoms): 167 s on 16 vCPUs (Intel Xeon).", "a search for a step's saddles with the learned potential PET-MAD (82 atoms): 2,853 s on 16 vCPUs (AMD EPYC).", "rev-vdW-DF2 search for a saddle and its ends in our DFT code, with the learned potential PET-MAD choosing the steps, 2 runs (82 atoms): 839 to 3,027 s each on 16 vCPUs (AMD EPYC, Intel Xeon).", "rev-vdW-DF2 relaxation of a slab in our DFT code (80 atoms): 67 s on 16 vCPUs (Intel Xeon).", "rev-vdW-DF2 single point on a slab in our DFT code, with a search for lower electronic states, 3 runs (80 to 82 atoms): 36 to 1,253 s each on 16 vCPUs (AMD EPYC, Intel Xeon).", "r²SCAN+rVV10 single point on a slab in our DFT code, with a search for lower electronic states, 2 runs (80 to 82 atoms): 157 to 578 s each on 16 vCPUs (AMD EPYC, Intel Xeon).", "optB88-vdW single point on a slab in our DFT code, with a search for lower electronic states, 2 runs (80 to 82 atoms): 129 to 151 s each on 16 vCPUs (Intel Xeon).", "RPBE single point on a slab in our DFT code, with a search for lower electronic states, 2 runs (80 to 82 atoms): 49 to 153 s each on 16 vCPUs (Intel Xeon).", "searches for saddles and their ends with a learned potential, and not DFT (82 atoms): 29 s on one shared H100.", "rev-vdW-DF2 force constants of an adsorbate by finite differences in our DFT code (82 atoms): 335 s on 16 vCPUs (Intel Xeon)."]}